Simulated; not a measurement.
{"formula": "KMgCl3", "space_group": "Pm-3m", "property": "elastic stiffness", "method": {"name": "r²SCAN, from the stresses under strains of about 1% with the atoms relaxed, at 0 K", "program": "dft", "known_error": "In our tests of r²SCAN on semiconductors and insulators without moments, the bulk modulus was typically 6% from the measured one (167 crystals), and the shear modulus 4%, mostly too high (57)."}, "notes": ["The constants are the independent ones, in Voigt's notation.", "The first three moduli are a polycrystal's, as Hill's means of Reuss's and Voigt's bounds, and they give the sound speeds and the Debye temperature. The hydrostatic bulk modulus is a single crystal's, in the limit of zero pressure. The minimum conductivity is Cahill's estimate of what vibrations alone would carry in the same solid fully disordered, at high temperature, and isn't the crystal's.", "An elastically stable crystal can still have unstable vibrations.", "The remaining notes are on the crystal's structure and ground state.", "The gap of a halide in r²SCAN is typically 25 to 35% too narrow, by our tests."], "caution": "The crystal's structure or ground state is in some doubt; see the notes after the results.", "structure": {"cell": {"a": 4.967}, "sites": [["K", "1a", 0, 0, 0], ["Mg", "1b", 0.5, 0.5, 0.5], ["Cl", "3c", 0, 0.5, 0.5]], "relaxed_in": "r²SCAN", "starting_structure": "a calculated one from the Materials Cloud three-dimensional crystals database, as copied in the data set Massive Atomic Diversity"}, "values": {"bulk_modulus_GPa": 35.9, "shear_modulus_GPa": 21.4, "young_modulus_GPa": 53.5, "poisson_ratio": 0.25, "elastically_stable": true, "elastic_constants_GPa": {"C11": 66.8, "C12": 20.5, "C44": 20.2}, "density_g_per_cm3": 2.3, "hydrostatic_bulk_modulus_GPa": 35.9, "bulk_modulus_bounds_GPa": [35.9, 35.9], "shear_modulus_bounds_GPa": [21.3, 21.4], "universal_anisotropy_index": 0.01, "bulk_over_shear_modulus": 1.68, "young_moduli_along_x_y_z_GPa": [57.2, 57.2, 57.2], "linear_compressibilities_along_x_y_z_per_TPa": [9.28, 9.28, 9.28], "longitudinal_sound_speed_km_per_s": 5.29, "transverse_sound_speed_km_per_s": 3.05, "mean_sound_speed_km_per_s": 3.38, "debye_temperature_K": 347, "minimum_lattice_thermal_conductivity_W_per_m_K": 0.75}, "measured": ["Measured on KMgCl3 (phase not stated): density 2.2 g/cm³."], "ground_state": {"method": "r²SCAN", "program": "dft", "energy_above_hull_meV_per_atom": 21, "magnetic_order": "none"}, "notes_on_the_results": {"notes": ["The remaining notes are on the crystal's structure and ground state.", "The crystal lies 21 meV per atom above another structure of this formula, one from Alexandria in space group Pnma."]}, "run_times": {"this_property": ["r²SCAN relaxation in a fixed cell for the elastic constants, 2 runs (5 atoms, 128 k-points, 1 step): 7 to 11 s each on 4 vCPUs (Intel Xeon)."]}}